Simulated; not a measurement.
{"material": "HfO2 with Sn on 6.25% of the cation sites and uncompensated vacancies on 3.12% of the O sites, stress-free", "wanted": "its permittivity, stiffness and piezoelectric constants", "series": ["HfO2 with 2 Sn on cation sites and n uncompensated anion vacancies, in a cell of 32 formula units, stress-free: the number n changes", "Fluorite oxides with 2 Sn on cation sites and 2 uncompensated anion vacancies, in a cell of 32 formula units, stress-free: the host changes", "HfO2 with 2 X on cation sites and 2 uncompensated anion vacancies, in a cell of 32 formula units, stress-free: the element X changes", "HfO2 with n Sn on cation sites and 2 uncompensated anion vacancies, in a cell of 32 formula units, stress-free: the number n changes"], "method": "Plane-wave PAW DFT in our DFT code, at 0 K, in a neutral periodic cell of 32 formula units, Hf30Sn2O62, with a smooth cutoff centred at 570 eV (510 in HSE06). Structures were searched with the learned potential PET-MAD, and relaxed on the forces of r²SCAN+rVV10. The cations are in one fixed quasi-random arrangement. Vacancies and guest anions are on the lowest sites that a search of each stress-free phase found. The search for the tetragonal phase leans against forms in which Hf and Zr lose their eighth bond, so such a form can lie lower. The cell's edges are relaxed and its angles held, but for the monoclinic one. Values in r²SCAN, PBEsol, LDA and HSE06 are each relaxed again in that functional, on its own lattice. Gaps are between the last filled and the first empty level on four k-points that include Γ, after a search for lower electronic states. Optical permittivities and Born charges are by perturbation theory, on k-points that our DFT code refines. The ions' harmonic response, the stiffness and the Berry phases are by finite differences on the k-point (¼, ¼, ¼), and in HSE06 on those four points.", "definitions": "Permittivities are relative and at fixed strain, stiffnesses are at fixed field, and piezoelectric constants are the proper ones. All are those of one domain, with no part from moving walls, hopping defects or a change of phase. Axes 1, 2 and 3 are x, y and z, which lie along or near each cell's a, b and c. In the polar phase a is the long axis, and c points along the polarisation as counted from the fluorite structure. The tetragonal phase has a cell like the fluorite's, and its fourfold axis is that of its largest shift, which is usually a. d33f is along c, with the plane across it clamped. A mean is a third of the trace. The effective polar frequency is that at which one vibration with all the Born charges' strength would give the ions' part of the permittivity. The shifts are means along axis 3, for a field or a strain along it, and linearity is tested only there. Coordinations are Hoppe's effective ones.", "known_errors": ["Mean errors of r²SCAN+rVV10 against measurements at room temperature, with marks that were set beforehand: monoclinic and polar fluorites' static permittivity, 17% on 4 values (mark 25%); bulk yttria-stabilised zirconia's static permittivity, 21% on 4 values (mark 20%) and 44% on 1 change with doping, which misses; doped tetragonal and cubic films' static permittivity, 41% on 6 values (mark 25%), which misses; yttria-stabilised zirconia's optical permittivity, 9% on 1 value (mark 10%).", "For HfO2 and its alloys alone, the sizes were off by these amounts: static permittivity −31 to +145% (8 values).", "For ZrO2 and its alloys alone, the sizes were off by these amounts: static permittivity −11 to +27% (6 values); optical permittivity +9% (1 value).", "Laboratories differ by up to about half on these permittivities. Stiffnesses, piezoelectric constants, strained films and uncompensated vacancies weren't checked against measurements.", "Against denser k-meshes, in one or two doped cells, the semilocal permittivities, stiffnesses and e33 moved by 0.2% at most, and the shears' e by under 2%, but the one k-point splits tetragonal HfO2's two equal principal values by up to 6%.", "In 16 polar cells VASP, along our DFT code's patterns of shifts, differed on average by 2.9% in the ions' part of ε33, 3.7% in e33 and 0.6% in C33.", "In 3 doped hafnias, the standard deviation between two or three quasi-random arrangements was 0 to 2% in the monoclinic phase's mean static permittivity, 1 to 5% in the polar one's, 18 to 39% in the tetragonal one's and 7 to 43% in e33.", "In 5 doped zirconias, the standard deviation between two or three quasi-random arrangements was 0 to 1% in the monoclinic phase's mean static permittivity, 1 to 10% in the polar one's, 2 to 7% in the tetragonal one's and 3 to 32% in e33."], "doubts": ["Some of these results are doubtful; see the notes after them."], "phases": {"polar orthorhombic (Pca2₁)": {"mean_static_permittivity": {"r²SCAN+rVV10": 22.0, "r²SCAN": 22.7, "PBEsol": 23.4, "LDA": 22.3, "HSE06": 21.9}, "static_permittivity_11_22_33": {"r²SCAN+rVV10": [19.9, 23.3, 22.8], "r²SCAN": [20.4, 24.1, 23.5], "PBEsol": [21.3, 25.0, 23.9], "LDA": [20.3, 23.9, 22.6], "HSE06": [19.9, 23.1, 22.9]}, "mean_optical_permittivity": {"r²SCAN+rVV10": 4.92, "r²SCAN": 4.88, "PBEsol": 5.35, "LDA": 5.38, "HSE06": 4.58}, "e33_C_per_m2": {"r²SCAN+rVV10": -1.28, "r²SCAN": -1.15, "PBEsol": -1.21, "LDA": -1.36, "HSE06": -1.16}, "e31_C_per_m2": {"r²SCAN+rVV10": -1.76, "r²SCAN": -1.98, "PBEsol": -1.66, "LDA": -1.41, "HSE06": -1.97}, "e32_C_per_m2": {"r²SCAN+rVV10": -1.66, "r²SCAN": -1.62, "PBEsol": -1.58, "LDA": -1.57, "HSE06": -1.55}, "e15_C_per_m2": {"r²SCAN+rVV10": -0.32, "r²SCAN": -0.39, "PBEsol": -0.3, "LDA": -0.22, "HSE06": -0.42}, "e24_C_per_m2": {"r²SCAN+rVV10": 0.54, "r²SCAN": 0.54, "PBEsol": 0.59, "LDA": 0.62, "HSE06": 0.45}, "d33_pm_per_V": {"r²SCAN+rVV10": -1.6, "r²SCAN": -1.0, "PBEsol": -1.5, "LDA": -2.1, "HSE06": -1.2}, "d31_pm_per_V": {"r²SCAN+rVV10": -3.5, "r²SCAN": -4.7, "PBEsol": -3.4, "LDA": -2.1, "HSE06": -4.9}, "d32_pm_per_V": {"r²SCAN+rVV10": -2.8, "r²SCAN": -2.6, "PBEsol": -2.8, "LDA": -2.8, "HSE06": -2.3}, "d15_pm_per_V": {"r²SCAN+rVV10": -3.6, "r²SCAN": -4.8, "PBEsol": -3.6, "LDA": -2.4, "HSE06": -5.2}, "d24_pm_per_V": {"r²SCAN+rVV10": 6.1, "r²SCAN": 6.2, "PBEsol": 7.2, "LDA": 7.2, "HSE06": 5.2}, "d33f_pm_per_V": {"r²SCAN+rVV10": -3.43, "r²SCAN": -3.06, "PBEsol": -3.43, "LDA": -3.72, "HSE06": -3.07}, "C11_C22_C33_GPa": {"r²SCAN+rVV10": [357, 365, 370], "r²SCAN": [336, 366, 369], "PBEsol": [342, 347, 349], "LDA": [378, 363, 363], "HSE06": [330, 371, 371]}, "C23_C13_C12_GPa": {"r²SCAN+rVV10": [120, 101, 124], "r²SCAN": [119, 93, 116], "PBEsol": [115, 99, 122], "LDA": [123, 113, 138], "HSE06": [117, 89, 114]}, "C44_C55_C66_GPa": {"r²SCAN+rVV10": [89, 90, 117], "r²SCAN": [87, 83, 112], "PBEsol": [83, 83, 109], "LDA": [87, 93, 118], "HSE06": [89, 81, 111]}, "Hill_bulk_and_shear_moduli_GPa": {"r²SCAN+rVV10": [198, 108], "r²SCAN": [192, 104], "PBEsol": [190, 101], "LDA": [206, 107], "HSE06": [190, 105]}, "gap_eV": {"r²SCAN+rVV10": 2.97, "r²SCAN": 2.97, "PBEsol": 2.52, "LDA": 2.52, "HSE06": 3.59}, "lattice_constants_A": {"r²SCAN+rVV10": [5.25, 5.002, 5.062], "r²SCAN": [5.268, 5.017, 5.079], "PBEsol": [5.248, 5.004, 5.063], "LDA": [5.2, 4.962, 5.017], "HSE06": [5.268, 5.022, 5.081]}, "what_explains_them_in_r²SCAN+rVV10": {"volume_per_cation_site_A3": 33.23, "density_g_per_cm3": 10.281, "by_element": {"Sn": {"coordination": 4.8, "bond_A": 2.264, "bader_charge_e": 1.45, "mean_born_charge_e": 3.39, "shift_against_O_pm_per_MV_per_cm": 0.73, "shift_against_O_pm_per_percent_of_strain": -2.65}, "Hf": {"coordination": 6.6, "bond_A": 2.125, "bader_charge_e": 2.72, "mean_born_charge_e": 5.22, "shift_against_O_pm_per_MV_per_cm": 0.73, "shift_against_O_pm_per_percent_of_strain": -0.93}, "O": {"coordination": 3.4, "bond_A": 2.128, "bader_charge_e": -1.36, "mean_born_charge_e": -2.64}}, "largest_shear_stress_that_the_held_shape_leaves_GPa": 0.6, "anions'_mean_polar_shift_A": 0.276, "vacancies'_and_guest_anions'_sites": [{"what": "anion vacancy", "bonded_sites": ["Hf", "Hf", "Sn"], "nearest_dopant_A": 2.0, "nearest_vacancy_A": 6.9}, {"what": "anion vacancy", "bonded_sites": ["Hf", "Hf", "Sn"], "nearest_dopant_A": 2.0, "nearest_vacancy_A": 6.9}], "effective_polar_frequency_per_cm": 302, "ions'_part_of_the_permittivity_33": {"linear": 17.9, "between fields of ±1 MV/cm": 17.9}, "with_the_ions_clamped": {"e33_C_per_m2": 0.65, "C33_GPa": 431}, "ions'_part_of_e33_C_per_m2": {"linear": -1.93, "between strains of ±0.5%": -1.93}}}, "tetragonal (P4₂/nmc)": {"mean_static_permittivity": {"r²SCAN+rVV10": 42.1, "r²SCAN": 41.8, "PBEsol": 44.6, "LDA": 42.4, "HSE06": 36.8}, "static_permittivity's_principal_values": {"r²SCAN+rVV10": [20.0, 49.9, 56.4], "r²SCAN": [19.8, 49.6, 56.0], "PBEsol": [21.9, 52.3, 59.6], "LDA": [22.6, 48.8, 55.8], "HSE06": [19.9, 42.4, 48.0]}, "mean_optical_permittivity": {"r²SCAN+rVV10": 4.9, "r²SCAN": 4.86, "PBEsol": 5.34, "LDA": 5.38, "HSE06": 4.57}, "gap_eV": {"r²SCAN+rVV10": 3.3, "r²SCAN": 3.35, "PBEsol": 2.81, "LDA": 2.74, "HSE06": 3.99}, "lattice_constants_A": {"r²SCAN+rVV10": [5.191, 5.057, 5.062], "r²SCAN": [5.22, 5.071, 5.076], "PBEsol": [5.184, 5.058, 5.064], "LDA": [5.121, 5.015, 5.02], "HSE06": [5.213, 5.073, 5.078]}, "share_of_Hf_and_Zr_with_eight_bonds_of_those_that_vacancies_allow": {"r²SCAN+rVV10": 0.67, "r²SCAN": 0.49, "PBEsol": 0.62, "LDA": 0.71, "HSE06": 0.49}, "no_value": {"r²SCAN+rVV10": "It's unstable against some strain, so nothing that rests on its stiffness is given."}, "what_explains_them_in_r²SCAN+rVV10": {"volume_per_cation_site_A3": 33.22, "density_g_per_cm3": 10.285, "by_element": {"Sn": {"coordination": 4.1, "bond_A": 2.177, "bader_charge_e": 1.45, "mean_born_charge_e": 3.24, "shift_against_O_pm_per_MV_per_cm": 1.68}, "Hf": {"coordination": 6.4, "bond_A": 2.126, "bader_charge_e": 2.73, "mean_born_charge_e": 5.26, "shift_against_O_pm_per_MV_per_cm": 2.28}, "O": {"coordination": 3.3, "bond_A": 2.129, "bader_charge_e": -1.37, "mean_born_charge_e": -2.65}}, "largest_shear_stress_that_the_held_shape_leaves_GPa": 0.7, "anions'_mean_tetragonal_shift_along_a_b_c_A": [0.29, 0.01, 0.05], "vacancies'_and_guest_anions'_sites": [{"what": "anion vacancy", "bonded_sites": ["Hf", "Hf", "Hf", "Sn"], "nearest_dopant_A": 2.1, "nearest_vacancy_A": 5.7}, {"what": "anion vacancy", "bonded_sites": ["Hf", "Hf", "Hf", "Sn"], "nearest_dopant_A": 2.1, "nearest_vacancy_A": 5.7}], "effective_polar_frequency_per_cm": 204, "ions'_part_of_the_permittivity_33": {"linear": 51.0, "between fields of ±1 MV/cm": 52.7}}}, "monoclinic (P2₁/c)": {"mean_static_permittivity": {"r²SCAN+rVV10": 18.2, "r²SCAN": 18.6, "PBEsol": 19.5, "LDA": 18.6, "HSE06": 18.0}, "static_permittivity's_principal_values": {"r²SCAN+rVV10": [15.4, 19.0, 20.3], "r²SCAN": [15.9, 19.3, 20.7], "PBEsol": [16.5, 20.2, 21.7], "LDA": [15.6, 19.4, 20.8], "HSE06": [15.7, 18.3, 19.9]}, "mean_optical_permittivity": {"r²SCAN+rVV10": 4.78, "r²SCAN": 4.74, "PBEsol": 5.19, "LDA": 5.22, "HSE06": 4.44}, "Hill_bulk_and_shear_moduli_GPa": {"r²SCAN+rVV10": [179, 96]}, "gap_eV": {"r²SCAN+rVV10": 3.32, "r²SCAN": 3.3, "PBEsol": 2.82, "LDA": 2.82, "HSE06": 3.99}, "lattice_constants_A": {"r²SCAN+rVV10": [5.267, 5.067, 5.176], "r²SCAN": [5.303, 5.093, 5.175], "PBEsol": [5.279, 5.076, 5.172], "LDA": [5.222, 5.026, 5.137], "HSE06": [5.312, 5.108, 5.165]}, "what_explains_them_in_r²SCAN+rVV10": {"angles_deg": [90.0, 90.0, 98.7], "volume_per_cation_site_A3": 34.14, "density_g_per_cm3": 10.006, "by_element": {"Sn": {"coordination": 4.0, "bond_A": 2.195, "bader_charge_e": 1.45, "mean_born_charge_e": 3.33, "shift_against_O_pm_per_MV_per_cm": 0.92}, "Hf": {"coordination": 6.6, "bond_A": 2.122, "bader_charge_e": 2.71, "mean_born_charge_e": 5.17, "shift_against_O_pm_per_MV_per_cm": 0.51}, "O": {"coordination": 3.4, "bond_A": 2.124, "bader_charge_e": -1.36, "mean_born_charge_e": -2.61}}, "vacancies'_and_guest_anions'_sites": [{"what": "anion vacancy", "bonded_sites": ["Hf", "Hf", "Sn"], "nearest_dopant_A": 2.1, "nearest_vacancy_A": 7.4}, {"what": "anion vacancy", "bonded_sites": ["Hf", "Hf", "Sn"], "nearest_dopant_A": 2.1, "nearest_vacancy_A": 7.4}], "effective_polar_frequency_per_cm": 337, "ions'_part_of_the_permittivity_33": {"linear": 14.1, "between fields of ±1 MV/cm": 14.1}}}}, "changes": {"from": "HfO2 with Sn on 6.25% of the cation sites, stress-free", "the polar phase's mean static permittivity": {"r²SCAN+rVV10": 1.1, "r²SCAN": 1.0, "PBEsol": 1.2, "LDA": 1.3, "HSE06": 0.8, "methods_agree_on_the_sign": "yes"}, "the polar phase's e33, in C/m²": {"r²SCAN+rVV10": 0.32, "r²SCAN": 0.47, "PBEsol": 0.32, "LDA": 0.23, "HSE06": 0.6, "methods_agree_on_the_sign": "yes"}, "the polar phase's d33 with its plane clamped, in pm/V": {"r²SCAN+rVV10": 0.58, "r²SCAN": 1.02, "PBEsol": 0.58, "LDA": 0.27, "HSE06": 1.38, "methods_agree_on_the_sign": "yes"}, "the tetragonal phase's mean static permittivity": {"r²SCAN+rVV10": -51.8, "r²SCAN": 10.4, "PBEsol": -45.0, "LDA": -23.6, "HSE06": 6.9, "methods_agree_on_the_sign": "no", "note": "In at least one method the other case's tetragonal cell is far from its pure phase."}, "the monoclinic phase's mean static permittivity": {"r²SCAN+rVV10": 1.0, "r²SCAN": 1.0, "PBEsol": 1.4, "LDA": 1.3, "HSE06": 0.9, "methods_agree_on_the_sign": "yes"}}, "r²SCAN+rVV10_structure_of_the_polar_phase": {"cell_A": [[10.499, 0.0, 0.0], [0.0, 10.004, 0.0], [0.0, 0.0, 10.125]], "fractional_positions": {"Sn": "0.0020 0.0272 0.0029; 0.7540 0.5208 0.7432", "Hf": "0.9822 0.9888 0.5006; 0.0152 0.7583 0.7541; 0.0185 0.7557 0.2467; 0.9819 0.4828 0.9974; 0.9830 0.4924 0.5027; 0.0106 0.2611 0.7484; 0.0125 0.2621 0.2636; 0.7672 0.9834 0.7494; 0.7683 0.9933 0.2475; 0.7445 0.7622 0.0118; 0.7325 0.7623 0.4934; 0.7685 0.4886 0.2520; 0.7309 0.2564 0.9977; 0.7324 0.2586 0.5055; 0.4860 0.9852 0.9970; 0.4821 0.9903 0.4981; 0.5049 0.7579 0.7411; 0.5168 0.7545 0.2479; 0.4878 0.4878 0.0023; 0.4830 0.4865 0.5007; 0.5153 0.2541 0.7497; 0.5187 0.2556 0.2514; 0.2610 0.9881 0.7527; 0.2672 0.9869 0.2514; 0.2344 0.7534 0.0009; 0.2302 0.7560 0.4996; 0.2652 0.4901 0.7489; 0.2665 0.4866 0.2480; 0.2440 0.2572 0.9929; 0.2328 0.2557 0.5005", "O": "0.8573 0.8365 0.8652; 0.8820 0.8493 0.6209; 0.8667 0.8544 0.3714; 0.8888 0.8544 0.1222; 0.9444 0.5821 0.8176; 0.8153 0.5906 0.5500; 0.9372 0.5838 0.3156; 0.8177 0.5844 0.0680; 0.8731 0.3385 0.8824; 0.8773 0.3607 0.6298; 0.8684 0.3511 0.3804; 0.8854 0.3486 0.1305; 0.9342 0.0810 0.8056; 0.8135 0.0858 0.5680; 0.9349 0.0875 0.3178; 0.8103 0.0872 0.0675; 0.6151 0.8672 0.8743; 0.6295 0.8926 0.6248; 0.6146 0.8938 0.3730; 0.6363 0.8932 0.1251; 0.5662 0.6586 0.5667; 0.6858 0.6612 0.3121; 0.5718 0.6568 0.0652; 0.6055 0.3757 0.8833; 0.6272 0.3917 0.6272; 0.6189 0.3944 0.3772; 0.6354 0.3917 0.1282; 0.6777 0.1456 0.8229; 0.5648 0.1578 0.5682; 0.6849 0.1596 0.3217; 0.5623 0.1531 0.0746; 0.3639 0.8516 0.8732; 0.3789 0.8542 0.6239; 0.3666 0.8500 0.3745; 0.3901 0.8528 0.1224; 0.4429 0.5856 0.8184; 0.3187 0.5894 0.5715; 0.4345 0.5838 0.3159; 0.3170 0.5825 0.0688; 0.3652 0.3547 0.8730; 0.3798 0.3509 0.6250; 0.3661 0.3520 0.3747; 0.3861 0.3499 0.1240; 0.4300 0.0855 0.8211; 0.3132 0.0863 0.5698; 0.4329 0.0878 0.3207; 0.3091 0.0831 0.0667; 0.1139 0.8913 0.8819; 0.1302 0.8948 0.6275; 0.1157 0.8918 0.3779; 0.1468 0.8760 0.1350; 0.1878 0.6608 0.8171; 0.0667 0.6592 0.5712; 0.1852 0.6539 0.3230; 0.0710 0.6463 0.0721; 0.1203 0.3922 0.8759; 0.1321 0.3935 0.6263; 0.1176 0.3951 0.3770; 0.1330 0.3667 0.1244; 0.1801 0.1579 0.8198; 0.0617 0.1632 0.5632; 0.1813 0.1568 0.3161"}}, "notes_on_the_results": {"doubts": ["In every method the tetragonal cell has distorted with the cell's own period, and only 49 to 71% of the Hf and Zr that could have eight bonds keep them. That can halve its permittivity.", "In r²SCAN+rVV10 the tetragonal cell would deform if it were wholly free, so its permittivity is only that of a held cell. The other methods weren't tested for that."]}, "run_times": ["one phase's search with PET-MAD, and its r²SCAN+rVV10 relaxations in our DFT code, 3 runs (96 atoms): 221 to 1,006 s each on 4 vCPUs (AMD EPYC).", "one phase's search with PET-MAD, and its r²SCAN+rVV10 relaxations in our DFT code, 3 runs (96 atoms): 183 to 696 s each on 8 vCPUs (AMD EPYC).", "r²SCAN+rVV10 single points in our DFT code with a vacancy on each distinct site, and relaxations with steps from PET-MAD, 6 runs (94 to 95 atoms): 1,209 to 2,096 s each on 8 vCPUs (AMD EPYC).", "r²SCAN+rVV10 relaxations and responses to fields and strains, for 3 phases, in our DFT code (94 atoms): 3,159 s on 16 vCPUs (AMD EPYC).", "the phases relaxed again in r²SCAN, in our DFT code, with steps from PET-MAD (94 atoms): 222 s on 8 vCPUs (AMD EPYC).", "r²SCAN relaxations and responses to fields and strains, for 3 phases, in our DFT code (94 atoms): 1,853 s on 16 vCPUs (AMD EPYC).", "the phases relaxed again in PBEsol, in our DFT code, with steps from PET-MAD (94 atoms): 171 s on 8 vCPUs (AMD EPYC).", "PBEsol relaxations and responses to fields and strains, for 3 phases, in our DFT code (94 atoms): 1,474 s on 16 vCPUs (AMD EPYC).", "the phases relaxed again in LDA, in our DFT code, with steps from PET-MAD (94 atoms): 141 s on 8 vCPUs (AMD EPYC).", "LDA relaxations and responses to fields and strains, for 3 phases, in our DFT code (94 atoms): 1,424 s on 16 vCPUs (AMD EPYC).", "HSE06 relaxations and responses to fields and strains, for 3 phases, in our DFT code (94 atoms): 521 s on one H200."]}